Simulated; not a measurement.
{"title": "On ZnF₂(110), one Zn atom takes 1 TMEDA", "sort": "ligand addition", "process": "A model of a step in thermal atomic layer etching. Materials and reagents are varied systematically, so this pair needn't be a known or workable etch.", "surface": "ZnF₂(110). The reacting atom is one of the top Zn atoms, chosen for its low coordination. It starts with 5 F as neighbours, of which no F is terminal.", "notation": "Each energy is that of its equation's right side less the left, so it's negative where energy is released. What isn't in square brackets is a gas. TMEDA is tetramethylethylenediamine.", "series": [{"series": "On fluorides and fluorinated surfaces, a metal atom takes 1 TMEDA", "what_changes": "the surface", "here": "ZnF₂(110)"}, {"series": "On the (110) face of a rutile difluoride, a metal atom takes 1 TMEDA", "what_changes": "the compound", "here": "ZnF₂"}, {"series": "On ZnF₂(110), one Zn atom takes 1 of a neutral base", "what_changes": "the ligand", "here": "TMEDA"}], "method": {"slab": "The slab was cut from the crystal, at r²SCAN+rVV10's lattice, as a stoichiometric and nonpolar one whose ending the learned potential PET-MAD chose. Both its sides were relaxed in r²SCAN+rVV10 before its lowest atoms were held. For this record DFT relaxed all but the 40 held atoms of the slab's 144 (Zn₄₈F₉₆), in a periodic cell of 13.24 by 14.13 Å at 62° (1.65 nm²) that is 30 Å high.", "dft": "Plane-wave PAW DFT in our DFT code, with a cutoff of 570 eV (around which the plane waves fade out), the Γ point alone, Gaussian smearing of 0.02 eV and a dipole correction. Each gas is one molecule in a box, at the same cutoff. Structures were converged on r²SCAN+rVV10's own forces, to 0.03 eV/Å unless a doubt says otherwise, by our optimiser, in which a learned potential only chooses the next point. Each energy is then a single point with a search for lower electronic states, magnetic ones included. The values in HSE06-D3(BJ), rev-vdW-DF2, RPBE and ωB97M-V are such single points on r²SCAN+rVV10's structures, and not those methods' own minima or saddles. RPBE has no dispersion term, so can put a state that dispersion binds, as it does a large adsorbed molecule, far too high.", "search": "Each changed surface was searched with the potential PET-MAD-S 1.6, learned from r²SCAN without spin, with D3(BJ) added, in 144 to 624 relaxations from random starts, short hot dynamics, ligands placed anew and hops of anions. Only forms in which every ligand is whole and bonded to the reacting atom, and no other metal atom has moved by over 1.6 Å, were counted. Those counts include a deeper search, from new starts and with more moves of anions, for the surface without its Zn atom and 2 F. The vacancy was also searched without the limit on moves. Molecules' shapes and spins were searched with the learned potential OrbMol-v2. DFT relaxed the lowest one or few of each, and its own lowest is given. A lower form may exist.", "crystal": "The bulk crystal is ZnF₂ in the space group P4_2/mnm, relaxed in r²SCAN+rVV10, with a 5×5×7 mesh of k-points."}, "known_errors": ["This sort of step hasn't been checked against measurements on surfaces.", "A search with twice the effort and another seed led DFT to a form of one of the changed surfaces over 0.1 eV lower in 11 of 46 repeated cases (by up to 1.33 eV). Those repeats were made without any deeper search. On halides, slabs with 1.5 to 2.1 times the atoms changed 12 cases' energies by 0.076 eV on average (2.1% of their mean size), and by at most 0.22. VASP, on the same structures and where it found the same total moments, changed 26 cases' energies by 0.035 eV on average (1.3% of their mean size), and by at most 0.18. A finer k-mesh changed 24 cases' energies by 0.007 eV on average (0.2% of their mean size), and by at most 0.08.", "With two or more ligands on the atom, one search alone can miss a far lower form. ", "Molecules and crystals passed our check of the changes between like cases, against measured or tabulated enthalpies, which include the vibrations that these energies lack. r²SCAN+rVV10's mean errors, with their shares of the enthalpies' mean size, were 0.17 eV (5%) for 19 sublimations of halides, 0.10 eV (9%) for 13 gaseous dimers and adducts, 0.31 eV (33%) for 9 gas reactions that each exchange two to four F for Cl (half of it from InF₃ alone) and 0.33 eV (35%) for 4 reactions that form gaseous acetylacetonates. In the first two groups its values mostly lie above the enthalpies. On r²SCAN+rVV10's structures the four shares were 4, 8, 50 and 52% in HSE06-D3(BJ); 11, 10, 39 and 46% in rev-vdW-DF2; 43, 42, 41 and 53% in RPBE; 4, 5, 35 and 24% in ωB97M-V.", "Energies are electronic ones, extrapolated to no smearing, with no zero-point, thermal or entropy terms and no spin–orbit coupling. They hold for this slab and coverage, and the slab's size wasn't varied for this case.", "These are differences between minima. No barrier was calculated, nor any decomposition of the ligands, and each gas is the one written molecule, though some would condense or form larger ones."], "values": [{"quantity": "energy to take up the last ligand", "definition": "[the starting surface] + TMEDA → [the surface with 1 TMEDA on its Zn atom]", "eV": {"r²SCAN+rVV10": -2.74, "HSE06-D3(BJ)": -2.38, "rev-vdW-DF2": -2.3, "RPBE": -0.29, "ωB97M-V": -2.68}, "agreement": "The 4 methods with dispersion agree on the sign, and span 0.44 eV, or 16% of r²SCAN+rVV10's value. RPBE, without dispersion, has the same sign as r²SCAN+rVV10."}, {"quantity": "energy for the atom to leave with its ligands", "definition": "[the surface with 1 TMEDA on its Zn atom] → [the surface without its Zn atom and 2 F] + ZnF₂(TMEDA)", "eV": {"r²SCAN+rVV10": 4.82, "HSE06-D3(BJ)": 4.2, "rev-vdW-DF2": 3.76, "RPBE": 1.02, "ωB97M-V": 4.66}, "agreement": "The 4 methods with dispersion agree on the sign, and span 1.06 eV, or 22% of r²SCAN+rVV10's value. RPBE, without dispersion, has the same sign as r²SCAN+rVV10."}, {"quantity": "energy for the atom to leave as its plain halide", "definition": "[the starting surface] → [the surface without its Zn atom and 2 F] + ZnF₂", "eV": {"r²SCAN+rVV10": 4.03, "HSE06-D3(BJ)": 3.59, "rev-vdW-DF2": 3.09, "RPBE": 1.83, "ωB97M-V": 3.85}, "agreement": "The 4 methods with dispersion agree on the sign, and span 0.94 eV, or 23% of r²SCAN+rVV10's value. RPBE, without dispersion, has the same sign as r²SCAN+rVV10."}, {"quantity": "energy of the whole removal from this site", "definition": "[the starting surface] + TMEDA → [the surface without its Zn atom and 2 F] + ZnF₂(TMEDA)", "eV": {"r²SCAN+rVV10": 2.09, "HSE06-D3(BJ)": 1.82, "rev-vdW-DF2": 1.46, "RPBE": 0.74, "ωB97M-V": 1.98}, "agreement": "The 4 methods with dispersion agree on the sign, and span 0.63 eV, or 30% of r²SCAN+rVV10's value. RPBE, without dispersion, has the same sign as r²SCAN+rVV10."}, {"quantity": "energy of the vacancy's healing", "definition": "[the surface without its Zn atom and 2 F] → [the surface without its Zn atom and 2 F, with its other metal atoms free to change sites]", "eV": {"HSE06-D3(BJ)": -0.65, "rev-vdW-DF2": -0.64, "RPBE": -0.57, "ωB97M-V": -0.68}}, {"quantity": "energy of the whole removal from the bulk crystal", "definition": "[one Zn atom's share of the bulk crystal] + TMEDA → ZnF₂(TMEDA)", "eV": {"r²SCAN+rVV10": 0.91, "HSE06-D3(BJ)": 0.81, "rev-vdW-DF2": 0.53, "RPBE": 0.19, "ωB97M-V": 0.85}, "agreement": "The 4 methods with dispersion agree on the sign, and span 0.38 eV, or 42% of r²SCAN+rVV10's value. RPBE, without dispersion, has the same sign as r²SCAN+rVV10."}], "notes": ["The energies of leaving and removal are to the vacancy at the atom's own site. Adding the energy of healing gives them once its neighbours have moved."], "states": {"about": "All of these are r²SCAN+rVV10's, unless a key names another method. An atom's number is its place in the cell, and a bonded neighbour is any atom within about 1.3 times the sum of the covalent radii. A slab's gap and edges are those of the whole thin slab at its k-points, surface states and underside included, so they aren't the material's own. Where a molecule has no bound empty level, its LUMO is a state of its box. The dipole is the whole cell's, and is positive where its positive end is on top. Numbers differ from state to state. Positions are those of the reacting atom, its ligands and their bonded neighbours, or of the atoms around a vacancy, with the vacuum along +z.", "each": [{"state": "the starting surface", "formula": "Zn₄₈F₉₆", "bonded_neighbours_Å": {"Zn43": "F87 1.96, F100 2.00, F120 2.00, F97 2.00, F123 2.00"}, "bonds_that_tie_it_to_the_surface_Å": {"Zn43": [1.96, 2.0, 2.0, 2.0, 2.0]}, "bader_charges_e": {"Zn43": 1.52}, "gap_eV": {"r²SCAN+rVV10": 3.79, "HSE06-D3(BJ)": 5.55}, "band_edges_from_the_vacuum_eV": {"r²SCAN+rVV10": {"highest_filled": -8.34, "lowest_empty": -4.55}, "HSE06-D3(BJ)": {"highest_filled": -9.63, "lowest_empty": -4.08}}, "dipole_e_Å": -0.05, "positions_Å": "Zn43 9.98 6.24 13.81; F87 9.83 6.24 11.85; F97 11.22 4.68 13.87; F100 11.22 7.80 13.88; F120 8.77 4.68 14.12; F123 8.77 7.80 14.12"}, {"state": "the surface with 1 TMEDA on its Zn atom", "formula": "Zn₄₈C₆H₁₆N₂F₉₆", "other_starts_relaxed_by_dft_lie_higher_by_eV": [0.61], "bonded_neighbours_Å": {"Zn43": "F123 2.04, F100 2.05, F120 2.06, F97 2.07, F87 2.13, N145 2.15"}, "bonds_that_tie_it_to_the_surface_Å": {"Zn43": [2.04, 2.05, 2.06, 2.07, 2.13]}, "ligands'_bonds_to_metal_atoms_Å": ["TMEDA: N145–Zn43 2.15, N150–Zn44 2.16"], "rise_from_its_starting_place_Å": 0.34, "bader_charges_e": {"Zn43": 1.46, "N145": -1.04, "N150": -1.04, "sum over the ligands": 0.31}, "gap_eV": {"r²SCAN+rVV10": 3.68, "HSE06-D3(BJ)": 4.94}, "band_edges_from_the_vacuum_eV": {"r²SCAN+rVV10": {"highest_filled": -6.91, "lowest_empty": -3.23}, "HSE06-D3(BJ)": {"highest_filled": -7.69, "lowest_empty": -2.75}}, "dipole_e_Å": 1.18, "positions_Å": "Zn43 9.97 6.21 14.14; Zn44 9.98 9.40 14.16; F87 9.86 6.22 12.01; F97 11.24 4.62 13.78; F100 11.24 7.81 13.94; F120 8.71 4.58 14.03; F123 8.70 7.80 14.04; N145 10.02 5.97 16.28; C146 8.74 5.56 16.90; C147 11.01 4.93 16.64; C148 10.51 7.25 16.88; C149 9.47 8.37 16.91; N150 9.93 9.65 16.30; C151 8.91 10.67 16.66; C152 11.20 10.10 16.92; H153 8.48 4.56 16.55; H154 8.86 5.53 17.99; H155 7.93 6.22 16.62; H156 10.73 3.98 16.19; H157 11.02 4.80 17.73; H158 12.00 5.21 16.30; H159 11.40 7.53 16.32; H160 10.83 7.03 17.90; H161 9.19 8.58 17.95; H162 8.56 8.09 16.38; H163 9.18 11.63 16.23; H164 7.93 10.37 16.30; H165 8.88 10.78 17.75; H166 11.05 10.18 18.01; H167 12.01 9.42 16.70; H168 11.47 11.07 16.53"}, {"state": "TMEDA", "formula": "C₆H₁₆N₂", "bader_charges_e": {"N6": -1.03}}, {"state": "the surface without its Zn atom and 2 F", "formula": "Zn₄₇F₉₄", "other_starts_relaxed_by_dft_lie_higher_by_eV": [0.1, 0.11], "bonded_neighbours_Å": {"F86": "Zn15 1.92, Zn17 1.93", "F96": "Zn42 1.90, Zn22 1.92", "F99": "Zn24 1.90, Zn43 1.91", "F119": "Zn42 1.91, Zn36 1.92", "Zn43": "F128 1.88, F99 1.91, F90 1.99, F124 2.08, F102 2.10", "Zn36": "F131 1.91, F119 1.92, F121 1.96, F118 2.06, F120 2.14", "Zn38": "F128 1.93, F132 1.93, F131 1.95, F123 2.15, F122 2.17, F121 2.22", "Zn22": "F127 1.92, F96 1.92, F97 1.97, F94 2.00, F95 2.18"}, "gap_eV": {"r²SCAN+rVV10": 3.79, "HSE06-D3(BJ)": 5.56}, "dipole_e_Å": 0.13, "positions_Å": "Zn22 13.20 4.50 13.74; Zn36 6.74 4.86 13.82; Zn38 6.72 7.88 14.09; Zn43 10.00 9.27 13.84; F86 9.79 6.23 11.87; F96 11.29 4.52 13.95; F99 11.41 7.98 13.91; F119 8.34 4.06 14.52"}, {"state": "ZnF₂(TMEDA)", "formula": "ZnC₆H₁₆N₂F₂", "bonded_neighbours_Å": {"Zn1": "F2 1.81, F3 1.81, N4 2.15, N9 2.15"}, "bader_charges_e": {"Zn1": 1.33, "F2": -0.77, "F3": -0.77, "N4": -1.06, "N9": -1.06}, "homo_lumo_gap_eV": {"r²SCAN+rVV10": 5.64, "HSE06-D3(BJ)": 6.38}, "positions_Å": "Zn1 7.98 7.24 9.23; F2 9.23 6.12 8.53; F3 6.26 7.38 9.76; N4 8.26 9.06 8.12; C5 9.28 8.88 7.09; C6 6.99 9.50 7.52; C7 8.69 10.01 9.16; C8 9.67 9.37 10.13; N9 9.08 8.20 10.81; C10 10.13 7.32 11.32; C11 8.17 8.61 11.88; H12 8.94 8.13 6.38; H13 9.48 9.83 6.56; H14 10.20 8.50 7.53; H15 6.70 8.79 6.75; H16 7.08 10.49 7.07; H17 6.22 9.50 8.29; H18 7.80 10.34 9.70; H19 9.15 10.91 8.71; H20 10.01 10.12 10.86; H21 10.55 9.02 9.59; H22 9.67 6.48 11.83; H23 10.72 6.93 10.49; H24 10.78 7.85 12.03; H25 8.71 9.16 12.66; H26 7.36 9.21 11.48; H27 7.72 7.72 12.32"}, {"state": "ZnF₂", "formula": "ZnF₂", "bonded_neighbours_Å": {"Zn1": "F3 1.71, F2 1.71"}, "bader_charges_e": {"Zn1": 1.36, "F3": -0.68}}, {"state": "the surface without its Zn atom and 2 F, with its other metal atoms free to change sites", "formula": "Zn₄₇F₉₄", "other_starts_relaxed_by_dft_lie_higher_by_eV": [0.11], "bonded_neighbours_Å": {"Zn38": "F122 1.93, F86 1.97, F96 2.01, F120 2.03, F131 2.03", "F86": "Zn38 1.97, Zn15 2.03, Zn17 2.03", "F96": "Zn42 1.98, Zn38 2.01, Zn22 2.12", "F120": "Zn24 2.03, Zn43 2.03, Zn38 2.03", "Zn43": "F122 1.93, F90 1.97, F101 2.01, F120 2.03, F123 2.03", "Zn42": "F82 1.96, F96 1.98, F115 2.00, F93 2.01, F131 2.02", "Zn24": "F128 1.94, F127 1.94, F120 2.03, F98 2.03, F99 2.14, F97 2.14", "Zn36": "F119 1.88, F130 1.91, F117 2.01, F118 2.07, F131 2.07"}, "gap_eV": {"r²SCAN+rVV10": 3.79, "HSE06-D3(BJ)": 5.55}, "dipole_e_Å": 0.3}]}, "run_times": ["r²SCAN+rVV10 relaxation in our DFT code, with the learned potential PET-MAD choosing the steps, 8 runs (141 to 168 atoms): 34 to 325 s each on 16 vCPUs (AMD EPYC, Intel Xeon).", "r²SCAN+rVV10 single point in our DFT code, with a search for lower electronic states, 8 runs (141 to 168 atoms): 64 to 257 s each on 16 vCPUs (AMD EPYC, Intel Xeon).", "search for low forms with the learned potential PET-MAD and D3(BJ), 4 runs (141 to 168 atoms): 2,401 to 4,785 s each on 16 vCPUs (AMD EPYC, Intel Xeon).", "search for low forms with the learned potential PET-MAD and D3(BJ), 2 runs (141 to 144 atoms): 1,988 to 2,667 s each on 32 vCPUs (AMD EPYC, Intel Xeon).", "rev-vdW-DF2 single point in our DFT code, with a search for lower electronic states, 4 runs (141 to 168 atoms): 45 to 87 s each on 16 vCPUs (AMD EPYC).", "RPBE single point in our DFT code, with a search for lower electronic states, 4 runs (141 to 168 atoms): 33 to 65 s each on 16 vCPUs (AMD EPYC).", "HSE06-D3(BJ) single point in our DFT code, with a search for lower electronic states, 2 runs (141 to 144 atoms): 16 to 18 s each on one H200.", "ωB97M-V single point in our DFT code, with a search for lower electronic states, 2 runs (141 to 144 atoms): 42 to 44 s each on one H200.", "HSE06-D3(BJ) single point in our DFT code, with a search for lower electronic states (168 atoms): 914 s on 16 vCPUs (Intel Xeon).", "a run of our DFT code that needed more memory (168 atoms): 1,165 s on 16 vCPUs (Intel Xeon).", "ωB97M-V single point in our DFT code, with a search for lower electronic states (168 atoms): 1,090 s on 32 vCPUs (AMD EPYC).", "search for a molecule's low forms with the learned potential OrbMol-v2, 3 runs (3 to 27 atoms): 10 to 72 s each on 8 vCPUs (AMD EPYC).", "r²SCAN+rVV10 relaxation of a molecule in our DFT code, with the learned potential OrbMol-v2 choosing the steps, 3 runs (3 to 27 atoms): 16 to 39 s each on 16 vCPUs (AMD EPYC).", "r²SCAN+rVV10 single point of a molecule in our DFT code, with a search for lower electronic states, 2 runs (3 to 24 atoms): 30 to 62 s each on 8 vCPUs (AMD EPYC).", "rev-vdW-DF2 single point of a molecule in our DFT code, with a search for lower electronic states, 2 runs (3 to 24 atoms): 16 to 32 s each on 8 vCPUs (AMD EPYC).", "RPBE single point of a molecule in our DFT code, with a search for lower electronic states, 2 runs (3 to 24 atoms): 10 to 18 s each on 8 vCPUs (AMD EPYC).", "HSE06-D3(BJ) single point of a molecule in our DFT code, with a search for lower electronic states (24 atoms): 14 s on one H200.", "ωB97M-V single point of a molecule in our DFT code, with a search for lower electronic states (24 atoms): 26 s on one H200.", "ωB97M-V single point in our DFT code, with a search for lower electronic states (141 atoms): 42 s on one H100.", "r²SCAN+rVV10 single point of a molecule in our DFT code, with a search for lower electronic states (27 atoms): 123 s on 16 vCPUs (Intel Xeon).", "rev-vdW-DF2 single point of a molecule in our DFT code, with a search for lower electronic states (27 atoms): 54 s on 16 vCPUs (Intel Xeon).", "RPBE single point of a molecule in our DFT code, with a search for lower electronic states (27 atoms): 32 s on 16 vCPUs (Intel Xeon).", "HSE06-D3(BJ) single point of a molecule in our DFT code, with a search for lower electronic states (27 atoms): 56 s on 16 vCPUs (AMD EPYC).", "ωB97M-V single point of a molecule in our DFT code, with a search for lower electronic states (27 atoms): 166 s on 16 vCPUs (Intel Xeon).", "HSE06-D3(BJ) single point of a molecule in our DFT code, with a search for lower electronic states (3 atoms): 22 s on 8 vCPUs (AMD EPYC).", "ωB97M-V single point of a molecule in our DFT code, with a search for lower electronic states (3 atoms): 60 s on 8 vCPUs (AMD EPYC).", "HSE06-D3(BJ) single point in our DFT code, with a search for lower electronic states (141 atoms): 18 s on one H100.", "r²SCAN+rVV10 single point of the bulk crystal in our DFT code, with a search for lower electronic states (6 atoms): 3 s on 16 vCPUs (AMD EPYC).", "rev-vdW-DF2 single point of the bulk crystal in our DFT code, with a search for lower electronic states (6 atoms): 4 s on 16 vCPUs (AMD EPYC).", "RPBE single point of the bulk crystal in our DFT code, with a search for lower electronic states (6 atoms): 3 s on 16 vCPUs (AMD EPYC).", "HSE06-D3(BJ) single point of the bulk crystal in our DFT code, with a search for lower electronic states (6 atoms): 47 s on 16 vCPUs (AMD EPYC).", "ωB97M-V single point of the bulk crystal in our DFT code, with a search for lower electronic states (6 atoms): 15 s on one H200."]}